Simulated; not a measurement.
{"formula": "CrOCl", "space_group": "Pmmn", "property": "magnetic ground state among collinear orders", "method": {"name": "r²SCAN+U+rVV10 (U = 1 eV on Cr)", "program": "dft", "known_error": "On oxides and halides with a U in our tests, it told rightly whether a magnet has a net moment or is an antiferromagnet in 158 of 184, missed measured ordered moments by 0.3 μB on average, and gave an order to 10 of 11 that really have none. Its competing phases and elements may have used one too. Put on one zero, their energies agreed within 0.13 meV per atom in nine of ten, but about one magnetic run in fifty ended in another state."}, "notes": ["The moments are spins alone, and a site's is that within a sphere whose radius is about 0.4 of its atom's shortest bond.", "In our tests on oxides, the gap in r²SCAN with a U missed measured ones by 0.5 eV on average, and was about as often too wide as too narrow."], "caution": "Some of these results are doubtful; see the notes after them.", "values": {"magnetic_order": "ferromagnetic", "kind_of_order_is_decided_in_this_method": false, "net_moment_μB_per_formula_unit": 3.0, "magnetisation_T": 0.74, "site_moments_μB": {"Cr": 2.46}, "list_of_orders": [{"order": "parallel spins", "energy_meV_per_magnetic_atom": 0}, {"order": "spins opposed in none of the Cr–Cr pairs at 3.02 Å, none at 3.86 Å and all at 6.52 Å", "energy_meV_per_magnetic_atom": 0.1}, {"order": "spins opposed in 1/4 of the Cr–Cr pairs at 3.02 Å, none at 3.86 Å and 3/4 at 6.52 Å", "energy_meV_per_magnetic_atom": 4.0}, {"order": "spins opposed in 1/4 of the Cr–Cr pairs at 3.02 Å, none at 3.86 Å and 1/4 at 6.52 Å", "energy_meV_per_magnetic_atom": 4.0}, {"order": "spins opposed in half of the Cr–Cr pairs at 3.02 Å, all at 3.86 Å and half at 6.52 Å", "energy_meV_per_magnetic_atom": 25}]}, "structure": {"origin_choice": 2, "cell": {"a": 3.19, "b": 3.858, "c": 7.706}, "sites": [["Cr", "2a", 0.25, 0.25, 0.1091], ["O", "2b", 0.25, 0.75, 0.0538], ["Cl", "2b", 0.25, 0.75, 0.6713]], "relaxed_in": "r²SCAN+U+rVV10 (U = 1 eV on Cr)", "starting_structure": "a calculated one from the Materials Project"}, "ground_state": {"method": "r²SCAN+U+rVV10", "program": "dft", "energy_above_hull_meV_per_atom": 24}, "notes_on_the_results": {"notes": ["By their coarse meshes of k-points, the list's energies can be several meV off.", "The magnetic order is undecided, since the lowest states are too close to rank with confidence. One of them has opposed spins and no net moment, and the values are for another. The pairs that O bridges at over 140° are Cr–O–Cr at 3.86 Å (155°).", "This is the lowest state found from ten collinear starts. The list's distances and energies, per Cr, are from rougher runs with fewer k-points, on the structure relaxed from parallel spins. With the full k-points, and relaxed only where that promised a gain, the best other state lies 0.1 meV per Cr higher. The gap depends on the order: in r²SCAN+U+rVV10 and on the same k-points, another state, with opposed spins and no net moment, has a gap that is 0.10 eV wider. The list leaves out further states, from +9.6 up."]}}